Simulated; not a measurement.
{"formula": "BiGaO4", "space_group": "Cmmm", "property": "electric field gradients and quadrupole couplings", "method": {"name": "r²SCAN", "program": "dft", "known_error": "These runs use's own PAW data, which differ from the ground state's."}, "notes": ["Spin–orbit coupling is left out, which can move the gradients at and beside Bi. In our tests it moved some heavy elements' by next to nothing, and Bi's in Bi₂Se₃ by over half."], "caution": "Some of these results are doubtful; see the notes after them.", "values": {"sites": {"Bi": {"Vzz_1e21_V_per_m2": 20.4, "asymmetry": 0.99, "isotope": "209Bi", "quadrupole_coupling_size_MHz": 208, "highest_NQR_line_MHz": 31.8}, "Ga": {"Vzz_1e21_V_per_m2": 3.66, "asymmetry": 0.52, "isotope": "69Ga", "quadrupole_coupling_size_MHz": 15.1, "highest_NQR_line_MHz": 7.9}, "O1": {"Vzz_1e21_V_per_m2": -12.2, "asymmetry": 0.82, "isotope": "17O", "quadrupole_coupling_size_MHz": 7.56, "highest_NQR_line_MHz": 2.06}, "O2": {"Vzz_1e21_V_per_m2": -12.9, "asymmetry": 0.15, "isotope": "17O", "quadrupole_coupling_size_MHz": 7.96, "highest_NQR_line_MHz": 2.38}}}, "structure": {"cell": {"a": 6.554, "b": 6.686, "c": 3.218}, "sites": [["Bi", "2a", 0, 0, 0], ["Ga", "2c", 0.5, 0, 0.5], ["O", "4g", 0.3156, 0, 0], ["O", "4j", 0, 0.2053, 0.5]], "relaxed_in": "r²SCAN", "starting_structure": "a calculated one from the Alexandria database"}, "ground_state": {"method": "r²SCAN", "program": "dft", "energy_above_hull_meV_per_atom": 80, "magnetic_order": "none"}, "notes_on_the_results": {"notes": ["The gradients are for atoms at rest. Vzz is the tensor's principal value of largest size. A coupling is the size of eQVzz/h, for the isotope's tabulated quadrupole moment Q (Stone, IAEA, INDC(NDS)-0833, 2021, and for Bi arXiv:2503.19488). A site's number counts its element's sites in the structure's order.", "By Löwdin's projections in the DFT code, Bi's p orbital along the axis of Vzz holds 0.53 electrons, and the two across it 0.56 each on average. These counts move charge from anions to cations, so they compare only between sites with like neighbours, and to about 0.03 electron. In our tests an imbalance of under 0.2 electron followed the gradient poorly.", "At Ga, O1 and O2, a coarser mesh of k-points may change the gradient by up to a quarter, or by 0.04 × 10²¹ V/m² where it is small.", "Where the asymmetry is near 1, Vzz's sign and axis say little.", "The remaining notes are on the crystal's structure and ground state.", "The ground state's bands, in r²SCAN, touch or overlap only slightly, and that functional can close a real gap."]}, "run_times": {"this_property": ["r²SCAN single point with electric field gradients (6 atoms, 5,508 k-points): 60 s on 4 vCPUs (Intel Xeon).", "r²SCAN single point with electric field gradients on a coarser k-mesh as a check (6 atoms, 2,548 k-points): 14 s on 4 vCPUs (Intel Xeon).", "r²SCAN single point (6 atoms, 512 k-points): 7 s on 4 vCPUs (AMD EPYC).", "Together these used 5.4 vCPU-minutes."]}}